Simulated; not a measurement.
{"formula": "LaY2P3", "space_group": "P-3m1", "property": "Bader charges", "method": {"name": "r²SCAN, with Bader's analysis of the density", "program": "our DFT code", "known_error": "In our tests on over 100 crystals, our DFT code's and VASP's mean charges of an element differed by 0.01 e in the median, and by about 0.3 e at most, in perchlorates, where our DFT code's match a calculation with all the electrons."}, "notes": ["Sites are numbered by element in the order of the structure's list, and are given only where an element's atoms differ by 0.05 e or more.", "A Bader charge is not an oxidation state: in a salt it's usually smaller, and in an alloy it also counts how the atoms share the space.", "Our own script averages the atoms' charges, and gives any maximum of the density on a bond between two like atoms of a non-metal or metalloid to those atoms.", "Electrons between the atoms, as in an electride, count as an atom's unless the density has a maximum there."], "values": {"mean_charges_e": {"La": 1.7, "Y": 1.87, "P": -1.81}, "charges_of_unlike_sites_e": {"P1": -1.87, "P2": -1.78}, "mean_basin_volumes_Å3": {"La": 21.6, "Y": 15.3, "P": 31.7}}, "structure": {"cell": {"a": 4.109, "c": 10.074}, "sites": [["La", "1a", 0, 0, 0], ["Y", "2d", "1/3", "2/3", 0.34], ["P", "1b", 0, 0, 0.5], ["P", "2d", "1/3", "2/3", 0.8207]], "relaxed_in": "r²SCAN", "starting_structure": "a calculated one from the Open Quantum Materials Database"}, "ground_state": {"method": "r²SCAN", "program": "our DFT code", "energy_above_hull_meV_per_atom": 16, "magnetic_order": "none"}, "run_times": {"this_property": ["Our DFT code, r²SCAN single point with Bader charges (6 atoms, 576 k-points): 17 s on 4 vCPUs (Intel Xeon)."]}}